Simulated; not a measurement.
{"formula": "Rb2PmPuO6", "space_group": "Fm-3m", "property": "refractive index and optical absorption", "method": {"name": "r²SCAN by independent particles, moved to HSE06's gap, without excitons, local fields, phonons or spin–orbit coupling", "program": "our DFT code", "known_error": "We have no test on magnets or with 4f electrons held in the core, and in our tests on 54 other crystals with direct gaps over 1.2 eV, it missed the refractive index measured below the gap by 3% on average."}, "notes": ["Spin–orbit coupling, which is left out, splits a partly filled f shell, and may change the gap and this spectrum markedly.", "The onsets share the error of HSE06's gap. We have no test on such magnets, and in our tests on four magnetic dioxides of actinides HSE06 missed the measured gap by 0.3 eV on average.", "The remaining notes are on the crystal's structure and ground state.", "Pm is calculated as trivalent, with its 4f electrons held in the core, so their moment and levels are left out. Its PAW file is pslibrary's, regenerated with an added f projector that was set by agreement with VASP.", "A partly filled 5f shell has several states in r²SCAN, and a calculation can end in one that is up to 0.1 eV per atom above the lowest, with another gap and another ranking of the magnetic orders.", "r²SCAN puts the filled 5f levels of plutonium too high and the empty ones too low, so the real gap may be much wider than r²SCAN's, as it was by 1.5 to 2 eV in our tests of three dioxides.", "With spin–orbit coupling a gap in r²SCAN is usually too narrow, so it needn't be nearer the real one than the gap without.", "The ground state's values with spin–orbit coupling are our DFT code's without it, plus the changes that VASP finds in r²SCAN, since our DFT code can't add it with our PAW files that hold 4f electrons in the core.", "r²SCAN can choose the wrong magnetic order, or give one to a crystal that really has none."], "caution": "Some of these results are doubtful; see the notes after them.", "structure": {"cell": {"a": 8.706}, "sites": [["Rb", "8c", 0.25, 0.25, 0.25], ["Pm", "4a", 0, 0, 0], ["Pu", "4b", 0.5, 0.5, 0.5], ["O", "24e", 0.2693, 0, 0]], "relaxed_in": "r²SCAN", "starting_structure": "a calculated one from the Alexandria database"}, "values": {"refractive_index_at_long_wavelengths": 2.14, "electronic_permittivity": 4.58, "refractive_index_at_589_nm": 2.27, "abbe_number": 10, "onset_of_direct_absorption_at_1_per_μm_eV": 3.23, "onset_above_band_gap_eV": 0.02, "onset_of_direct_absorption_at_10_per_μm_eV": 3.25, "direct_absorption_at_589_nm_per_μm": 0, "efficiency_of_an_ideal_solar_cell_0.5_μm_thick_by_direct_absorption_percent": 2.6}, "ground_state": {"method": "r²SCAN", "program": "our DFT code", "energy_above_hull_meV_per_atom": 0, "magnetic_order_without_4f_moments": "antiferromagnetic"}, "notes_on_the_results": {"notes": ["Every transition is moved up by 1.06 eV, which makes the least direct gap 3.23 eV, as in HSE06. The band gap in HSE06 is 3.21 eV, and without phonons nothing is absorbed between the two.", "The transition across r²SCAN's least direct gap is weak: its Kane energy 2|p|²/m is 0.03 eV, as a mean over polarisations. That is summed over the 2 transitions within about 0.03 eV of the lowest. The first transition at that point whose mean Kane energy is 1 eV or more lies 2.61 eV higher. But absorption is strong just above that gap, so the transition across the least direct gap doesn't describe the edge.", "Up to 10 eV, the mean ε₂, smoothed by 0.1 eV, has 6 peaks, of which the lowest in energy and the most prominent are 5.4 at 3.6 eV, 3.5 at 4.5 eV, 8.2 at 6.0 eV and 4.9 at 6.9 eV.", "In a magnet one shift for all transitions is crude, and those within an ion's own shell, which colour many such crystals, are missing. With Pu, spin–orbit coupling could lower the edge by anything from almost nothing to about 1.2 eV, and no value from this spectrum is corrected for that. If p, d or f levels of Pu form a band edge, spin–orbit coupling mixes them, which can brighten a weak or forbidden transition, though not one that parity forbids. The 4f electrons of Pm are held in the core, so every transition from or to them is missing, and the real crystal can absorb light below these onsets. r²SCAN misplaces the f levels of Pu, so the transitions from or to them are unreliable.", "The order of its spins splits polarisations that the given structure makes alike, so the spread of the onsets is unsure, and the birefringence may owe something to that order.", "The remaining notes are on the crystal's structure and ground state.", "The ground state's moments on plutonium are the spins alone, without the orbital moments that spin–orbit coupling brings. The real moments on plutonium, and their order, may be quite different, or they may vanish.", "The ground state's band edges weren't searched for again with spin–orbit coupling, so its gap with that may be too wide."]}, "run_times": {"this_property": ["Our DFT code, HSE06 single point with band energies, 2 runs (20 atoms, 25 k-points, bands at 7 k-points, spin-polarised): 6.5 to 6.7 min each on 16 vCPUs (Intel Xeon).", "Our DFT code, PBEsol+U single point, 2 runs (20 atoms, 16 k-points, spin-polarised): 14 to 15 s each on 4 vCPUs (Intel Xeon).", "Our DFT code, PBEsol+U search for the lowest filling of the orbitals (20 atoms, 16 k-points, spin-polarised, light settings): 30 s on 4 vCPUs (Intel Xeon).", "Our DFT code, r²SCAN single point with independent-particle optics, 2 runs (20 atoms, 108 k-points, spin-polarised): 37 s (1 k-point for the optics, 65 empty bands) and 5.6 min (102 empty bands, k·p interpolation between the k-points) on 16 vCPUs (Intel Xeon).", "Together these used 5.2 vCPU-hours."]}}